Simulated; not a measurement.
{"formula": "SrCa2PbSe4", "space_group": "P2/m", "property": "orbital make-up of the electronic states", "method": {"name": "r²SCAN+rVV10, with Löwdin's projections of the states", "program": "our DFT code", "known_error": "In our tests on 61 crystals, our DFT code and VASP agreed within 0.05 eV on a centre and 1 point on a share nine times in ten, but another choice of orbitals often changes a share by 10 to 60% of itself, and typically moves a centre by 0.1 eV, or by 0.3 for an early metal's d and 0.7 for a metal's p."}, "notes": ["Our DFT code projects the states on free atoms' orbitals, made orthogonal by Löwdin's method, and our own script averages over energy, so counts and shares are approximate.", "A shell's centre is the mean energy of the middle 80% of its filled states, over all its element's atoms, and its marks are the means around their 10% and 90% points. Its count includes its share of the bonds, so a formally empty shell has one too.", "Energies are from the valence-band top, and states are counted down to −17 eV. A shell may have gaps between its marks, so its centre is a mean and needn't be a level. Weight in a distant band can pull a mark far out, and the centre too.", "The shares of the highest filled and the lowest empty state are means over any states that are degenerate with them. Those within 0.3 eV can differ, since a flatter band nearby can outweigh that state.", "The rest of the states lies in shells that aren't named, such as most elements' outer s, or in no orbital, as between the atoms. Most metals' empty p shells aren't projected on, so their neighbours' counts and shares take in part of that weight.", "The empty d shells of Sr and Ca are projected on for the shares, and not for the counts.", "The d shells of Sr and Ca are wide enough to take in part of the neighbours' states, so their weight in the filled states can be too high.", "These states are calculated without spin–orbit coupling, which would split Pb 6p and Se 4p.", "The remaining notes are on the crystal's structure and ground state.", "The gap in r²SCAN+rVV10 is typically 20 to 30% too narrow, by our tests.", "With spin–orbit coupling a gap in r²SCAN+rVV10 is usually too narrow, so it needn't be nearer the real one than the gap without."], "structure": {"cell": {"a": 7.403, "b": 4.276, "c": 7.451, "beta": 109.37}, "sites": [["Sr", "1a", 0, 0, 0], ["Ca", "1f", 0, 0.5, 0.5], ["Ca", "1g", 0.5, 0, 0.5], ["Pb", "1e", 0.5, 0.5, 0], ["Se", "2m", 0.2457, 0, 0.7363], ["Se", "2n", 0.2547, 0.5, 0.2634]], "relaxed_in": "r²SCAN+rVV10", "starting_structure": "a calculated one from the Alexandria database"}, "values": {"filled_shells": {"Pb 6s": {"electrons_per_atom": 2.0, "centre_eV": -6.8, "lower_mark_eV": -8.8, "upper_mark_eV": -0.7}, "Pb 6p": {"electrons_per_atom": 1.6, "centre_eV": null, "lower_mark_eV": null, "upper_mark_eV": -1.7}, "Se 4p": {"electrons_per_atom": 5.2, "centre_eV": -1.68, "lower_mark_eV": -3.0, "upper_mark_eV": -0.7}}, "shares_within_0.3_eV_of_the_valence_band_top_percent": {"Se 4p": 71, "Pb 6s": 17, "Ca 3d": 7, "Sr 4d": 3, "Pb 6p": 1, "the rest": 2}, "shares_within_0.3_eV_of_the_conduction_band_bottom_percent": {"Ca 3d": 32, "Pb 6p": 24, "Sr 4d": 20, "Se 4p": 7, "the rest": 17}, "shares_of_the_highest_filled_state_percent": {"Se 4p": 72, "Pb 6s": 19, "Sr 4d": 7, "the rest": 2}, "shares_of_the_lowest_empty_state_percent": {"Pb 6p": 50, "Ca 3d": 8, "Se 4p": 7, "Sr 4d": 2, "the rest": 33}}, "ground_state": {"method": "r²SCAN+rVV10", "program": "our DFT code", "energy_above_hull_meV_per_atom": 19, "magnetic_order": "none"}, "notes_on_the_results": {"notes": ["Part of Pb 6p lies far down, among the s bands, which pull its lower mark down to −11.7 eV, and can pull its centre too, which comes out at −3.51 eV, so neither is given as a value."]}, "run_times": {"this_property": ["Our DFT code, r²SCAN+rVV10 single point with density of states, 2 runs (8 atoms, 96 k-points, 832-point k-mesh for the density of states): 40 to 43 s each on 16 vCPUs (Intel Xeon).", "Of these, the runs added for the analysis of the shells (methods run: r²SCAN+rVV10) used 11 vCPU-minutes.", "Of these, the runs added for the analysis of the band edges (methods run: r²SCAN+rVV10) used 11 vCPU-minutes.", "A calculation may also rest on runs that weren't added for it."]}}